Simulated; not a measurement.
{"formula": "ScHfNi2Sn2", "space_group": "P3m1", "property": "Mössbauer parameters", "of": {"nucleus": "119Sn"}, "method": {"name": "r²SCAN", "program": "dft", "known_error": "In our tests its isomer shifts missed 27 measured ones by 0.12 mm/s on average, and its splittings were typically a quarter off, and too large for tin(II)."}, "notes": ["The parameters are for atoms at rest. Velocities are for the γ ray of 23.87 keV. The splitting has the sign of eQVzz, for the excited level's tabulated quadrupole moment Q of −132 mb (Stone, IAEA, INDC(NDS)-0833, 2021). A site's number counts its element's sites in the structure's order.", "The isomer shift is against CaSnO₃ or SnO₂, from the density at the nucleus by a straight line that is fitted to the measured shifts of 27 sites. How well it ranks similar crystals hasn't been tested.", "Spin–orbit coupling is left out, which can move the gradients at and beside Hf and Sn. In our tests it moved some heavy elements' by next to nothing, and Bi's in Bi₂Se₃ by over half."], "structure": {"cell": {"a": 4.287, "c": 6.85}, "sites": [["Sc", "1a", 0, 0, 0], ["Hf", "1a", 0, 0, 0.4997], ["Ni", "1b", "1/3", "2/3", 0.1632], ["Ni", "1c", "2/3", "1/3", 0.6481], ["Sn", "1b", "1/3", "2/3", 0.7658], ["Sn", "1c", "2/3", "1/3", 0.2617]], "relaxed_in": "r²SCAN", "starting_structure": "a calculated one from the Open Quantum Materials Database"}, "values": {"sites": {"Sn1": {"isomer_shift_mm_per_s": 1.54, "quadrupole_splitting_mm_per_s": -0.45, "Vzz_1e21_V_per_m2": 5.4, "asymmetry": 0, "Vzz_axis": "along c (towards a neighbouring Ni)"}, "Sn2": {"isomer_shift_mm_per_s": 1.54, "quadrupole_splitting_mm_per_s": -0.66, "Vzz_1e21_V_per_m2": 7.99, "asymmetry": 0, "Vzz_axis": "along c (towards a neighbouring Ni)"}}, "mean_isomer_shift_mm_per_s": 1.54}, "ground_state": {"method": "r²SCAN", "program": "dft", "energy_above_hull_meV_per_atom": 72, "magnetic_order": "none"}, "notes_on_the_results": {"notes": ["By Löwdin's projections, Sn1's valence shell holds 1.37 s and 3.35 p electrons, of which the p orbital along the axis of Vzz holds 1.08 electrons, and the two across it 1.14 each on average; Sn2's valence shell holds 1.37 s and 3.33 p electrons, of which the p orbital along the axis of Vzz holds 1.04 electrons, and the two across it 1.14 each on average. These counts move charge from anions to cations, so they compare only between sites with like neighbours, and to about 0.03 electron. In our tests an imbalance of under 0.2 electron followed the gradient poorly. In a few test crystals an s electron was worth about +3.6 mm/s of shift, and a p electron −0.4."]}, "run_times": {"this_property": ["r²SCAN single point with electric field gradients (6 atoms, 4,356 k-points): 27 s on 16 vCPUs (AMD EPYC).", "r²SCAN single point with electric field gradients (6 atoms, 2,250 k-points): 60 s on 4 vCPUs (AMD EPYC).", "r²SCAN single point (6 atoms, 972 k-points): 26 s on 4 vCPUs (AMD EPYC).", "Together these used 13 vCPU-minutes."]}}